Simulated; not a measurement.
{"formula": "Na", "space_group": "Im-3m", "property": "relaxed structure and ground state", "method": {"name": "r²SCAN+rVV10", "program": "dft", "in_general": "The crystal is relaxed with density functional theory in a plane-wave PAW code, using r²SCAN+rVV10, with spin. That is r²SCAN, a meta-GGA functional, with the nonlocal rVV10 term for dispersion forces. DFT starts from a learned potential's guess (PET-MAD or PET-OMat) where that lies near the starting structure, and from the starting structure too where the guess goes far. A few collinear magnetic orders are tried wherever a moment survives, and the relaxation keeps the starting symmetry unless such an order lowers it. All this is at 0 K, for perfectly ordered crystals, without zero-point energy, spin–orbit coupling or a Hubbard U."}, "structure": {"cell": {"a": 4.209}, "sites": [["Na", "2a", 0, 0, 0]], "relaxed_in": "r²SCAN+rVV10", "starting_structure": "a measured one from the Crystallography Open Database", "before_relaxation": {"space_group": "Im-3m", "cell": {"a": 4.235}, "sites": [["Na", "2a", 0, 0, 0]]}}, "values": {"volume_Å3_per_atom": 37.28, "density_g_per_cm3": 1.02, "formation_energy_eV_per_atom": 0.0, "cohesive_energy_eV_per_atom": 1.13, "band_gap_eV": 0.0, "magnetic_order": "none"}, "measured": ["Measured at 78 K: a = 4.235 Å (Barrett, Acta Crystallographica, 1956; COD 9011002). The relaxed volume is 1.8% smaller."], "notes_on_the_results": {"notes": ["Relaxed Na: space group Im-3m, 1 atom in the primitive cell, 37.28 Å³ per atom, 1.02 g/cm³", "Neighbours: Na has 14 Na (8 at 3.65 and 6 at 4.21 Å).", "Formation energy: 0.000 eV per atom, from bcc Na (space group Im-3m).", "Magnetism: no moments survive from a start with parallel spins. The first, coarse run had moments, which died in the relaxation.", "Band gap (r²SCAN+rVV10): none, so it is a metal. The density of states at the Fermi level, averaged over about 0.1 eV, is 0.44 per eV per atom."]}, "run_times": {"this_calculation": ["r²SCAN+rVV10 single point (1 atom, 6×6×6 k-mesh, spin-polarised): 4 s on 4 vCPUs (Intel Xeon).", "r²SCAN+rVV10 relaxation, 3 runs (1 atom): from 5 s (18×18×18 k-mesh, 2 steps) to 7 s (14×14×14 k-mesh, spin-polarised, 4 steps) on 4 vCPUs (Intel Xeon), summing to 18 s.", "r²SCAN+rVV10 single point with band energies (1 atom, 11×11×11 k-mesh, bands at 198 k-points): 3 s on 4 vCPUs (Intel Xeon).", "Together these used 1.7 vCPU-minutes."]}}